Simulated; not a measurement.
{"formula": "ScPtP", "space_group": "P2_1/m", "property": "orbital make-up of the electronic states", "method": {"name": "r²SCAN, with Löwdin's projections of the states", "program": "our DFT code", "known_error": "In our tests on 61 crystals, our DFT code and VASP agreed within 0.05 eV on a centre and 1 point on a share nine times in ten, but another choice of orbitals often changes a share by 10 to 60% of itself, and typically moves a centre by 0.1 eV, or by 0.3 for an early metal's d and 0.7 for a metal's p."}, "notes": ["Our DFT code projects the states on free atoms' orbitals, made orthogonal by Löwdin's method, and our own script averages over energy, so counts and shares are approximate.", "A shell's centre is the mean energy of the middle 80% of its filled states, over all its element's atoms, and its marks are the means around their 10% and 90% points. Its count includes its share of the bonds, so a formally empty shell has one too.", "Energies are from the Fermi level, and states are counted down to −12 eV, or −17 for Sc 3d and P 3p. A shell may have gaps between its marks, so its centre is a mean and needn't be a level. Weight in a distant band can pull a mark far out, and the centre too.", "Densities of states are of both spins, and are converged to about 5%, except beside narrow peaks and in dips. Those at the Fermi level are averaged over about 0.1 eV, so beside a steep edge they take in its tail.", "The rest of the states lies in shells that aren't named, such as most elements' outer s, or in no orbital, as between the atoms. Most metals' empty p shells aren't projected on, so their neighbours' counts and shares take in part of that weight.", "The d shell of Sc is wide enough to take in part of the neighbours' states, so its weight in the filled states and at the Fermi level can be too high.", "These states are calculated without spin–orbit coupling, which would split Pt 5d."], "caution": "The crystal's structure or ground state is in some doubt; see the notes after the results.", "values": {"filled_shells": {"Sc 3d": {"electrons_per_atom": 2.0, "centre_eV": -3.19, "lower_mark_eV": -8.3, "upper_mark_eV": -0.8}, "Pt 5d": {"electrons_per_atom": 8.8, "centre_eV": -4.51, "lower_mark_eV": -6.7, "upper_mark_eV": -2.1}, "P 3p": {"electrons_per_atom": 3.9, "centre_eV": -5.1, "lower_mark_eV": -7.6, "upper_mark_eV": -1.6}}, "states_at_the_fermi_level_per_eV_per_atom": 0.19, "mean_states_per_eV_per_atom_in_ranges_from_the_fermi_level": {"−1.5 to 0 eV": 0.32, "−0.3 to 0 eV": 0.18, "0 to 0.3 eV": 0.19, "0 to 1.5 eV": 0.57}, "shares_at_the_fermi_level_percent": {"Sc 3d": 53, "Pt 5d": 20, "P 3p": 15, "the rest": 13}, "states_at_the_fermi_level_per_eV_per_atom_of_its_element": {"Sc 3d": 0.3, "Pt 5d": 0.11, "P 3p": 0.082}}, "structure": {"cell": {"a": 6.542, "b": 3.876, "c": 11.172, "beta": 90.2}, "sites": [["Sc", "2e", 0.0305, 0.25, 0.2105], ["Sc", "2e", 0.5325, 0.25, 0.1192], ["Sc", "2e", 0.6562, 0.25, 0.4194], ["Pt", "2e", 0.0126, 0.25, 0.595], ["Pt", "2e", 0.1553, 0.25, 0.9573], ["Pt", "2e", 0.6257, 0.25, 0.7079], ["P", "2e", 0.251, 0.25, 0.4177], ["P", "2e", 0.2646, 0.25, 0.7509], ["P", "2e", 0.7501, 0.25, 0.9153]], "relaxed_in": "r²SCAN", "starting_structure": "a calculated one from the Alexandria database"}, "ground_state": {"method": "r²SCAN", "program": "our DFT code", "energy_above_hull_meV_per_atom": 8, "magnetic_order": "none"}, "notes_on_the_results": {"notes": ["Within 1.5 eV of the Fermi level the density of states, per eV and atom and averaged over about 0.1 eV, is highest (0.90) at the upper end of that range. Within 1.5 eV of the Fermi level it is lowest (0.14) at −0.60 eV.", "The remaining notes are on the crystal's structure and ground state.", "The crystal lies 8 meV per atom above another structure of this formula, one from the Materials Project in space group Pnma."]}, "run_times": {"this_property": ["Our DFT code, r²SCAN single point with density of states (18 atoms, 216 k-points, 1,020-point k-mesh for the density of states): 2.0 min on 16 vCPUs (Intel Xeon)."]}}